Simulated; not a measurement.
{"formula": "PbS", "space_group": "Fm-3m", "property": "the electronic and static permittivities, Born charges and optical vibrations at Γ", "method": {"name": "the dielectric response, starting from the crystal as relaxed in r²SCAN+D4", "program": "our DFT code", "run_in": "r²SCAN+D4", "as_run": ["Our DFT code calculated the response to a field by perturbation theory in r²SCAN, and the vibrations at Γ from displacements in r²SCAN+D4, for the relaxed crystal."], "by_quantity": ["birefringence: r²SCAN, of the electrons alone, at long wavelengths; in size", "electronic permittivity: r²SCAN", "refractive index: r²SCAN, of the electrons alone, at long wavelengths"], "in_general": "Perturbation theory gives the electronic permittivity and, except in most magnets, the Born charges. Where it can't take the ground state's functional, another stands in. Harmonic vibrations give the ions' part. Against measurements, r²SCAN's electronic permittivity was typically 5% off (HSE06's 2%), at worst 31% high or 66% low, and the top frequency 3%. Across 120 crystals, r²SCAN's static permittivity was typically 4% off below 20, and 21% above. Our DFT code gives the electrons' response and force constants. A repeat uses VASP. Our own scripts take slopes where runs give only forces or Berry phases, impose symmetry and sum rules, find the modes, and apply Gonze and Lee's formulas."}, "notes": ["Our DFT code calculated the response to a field by perturbation theory in r²SCAN, and the vibrations at Γ from displacements in r²SCAN+D4, for the relaxed crystal."], "caution": "Some of these results are doubtful; see the notes after them.", "values": {"electronic_permittivity": "14.24 (in r²SCAN)", "static_permittivity": 257.3, "refractive_index": "3.773 (in r²SCAN)", "birefringence": "0 (in r²SCAN)", "lowest_optical_vibration_at_Γ_in_cm⁻¹": 52, "highest_vibration_at_Γ_without_the_longitudinal_shift_in_cm⁻¹": 52, "highest_vibration_at_Γ_with_the_longitudinal_shift_in_cm⁻¹": 223}, "structure": {"cell": {"a": 5.951}, "sites": [["Pb", "4a", 0, 0, 0], ["S", "4b", 0.5, 0.5, 0.5]], "relaxed_in": "r²SCAN+D4", "starting_structure": "a measured one from the Crystallography Open Database"}, "notes_on_the_results": {"notes": ["Electronic permittivity ε∞, with the ions held: 14.24. Well below the gap and above the vibrations, the mean gives a refractive index of 3.773. In r²SCAN, whose gaps are usually too narrow, the least direct gap is only 0.65 eV, and spin–orbit coupling is left out, so the index and the figures that follow from it may be far off.", "Born charges in e, as means over directions: Pb +4.46, S −4.46.", "Static permittivity, with the ions free and the cell held: 257. The ions' part comes from the vibration at 52 cm⁻¹, whose kinetic energy is 87% S and 13% Pb.", "Optical vibrations at Γ, without the longitudinal shift, in cm⁻¹: 52* (×3). Those marked * are infrared-active. With the field that a long polar wave brings, the highest frequency in any direction is 223 cm⁻¹."], "on_the_method": {"caveats": ["In r²SCAN, whose gaps are usually too narrow, the least direct gap is only 0.65 eV, and spin–orbit coupling is left out, so the index and the figures that follow from it may be far off."]}}, "run_times": {"this_calculation": ["Our DFT code, r²SCAN+D4 finite-difference Γ-point phonons with their ground state (2 atoms, 9×9×9 k-mesh): 5 s on 4 vCPUs (Intel Xeon).", "Our DFT code, r²SCAN+D4 finite-difference Γ-point phonons with their ground state (2 atoms, 14×14×14 k-mesh): 5 s on 16 vCPUs (Intel Xeon).", "Our DFT code, r²SCAN DFPT permittivity and Born charges with their ground state (2 atoms, 9×9×9 k-mesh, 12×12×12 non-uniform k-mesh for the field's response in a reduced basis): 33 s on 4 vCPUs (Intel Xeon).", "Together these used 3.9 vCPU-minutes."]}}